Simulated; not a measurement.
{"formula": "Y2TiAu3Al4", "space_group": "P-4m2", "property": "electric field gradients and quadrupole couplings", "method": {"name": "r²SCAN", "program": "dft", "known_error": "These runs use the DFT code's usual PAW data, as the ground state did."}, "notes": ["The gradients are for atoms at rest. Vzz is the tensor's principal value of largest size. A coupling is the size of eQVzz/h, for the isotope's tabulated quadrupole moment Q (Stone, IAEA, INDC(NDS)-0833, 2021). A site's number counts its element's sites in the structure's order.", "Spin–orbit coupling is left out, which can move the gradients at and beside Au. In our tests it moved some heavy elements' by next to nothing, and Bi's in Bi₂Se₃ by over half.", "At Y, Ti, Al1, Al2 and Al3, a coarser mesh of k-points may change the gradient by up to a quarter, or by 0.04 × 10²¹ V/m² where it is small.", "The gradients are those of the magnetic state, whose order, uneven filling of the orbitals or slight distortion can give a site a gradient or an asymmetry that the structure's symmetry forbids. Where it makes a site's atoms differ, the largest is given. An NQR line leaves out the hyperfine field of that order, which would split it."], "caution": "Some of these results are doubtful; see the notes after them.", "structure": {"cell": {"a": 4.183, "c": 11.212}, "sites": [["Y", "2g", 0, 0.5, 0.2496], ["Ti", "1a", 0, 0, 0], ["Au", "1b", 0.5, 0.5, 0], ["Au", "2g", 0, 0.5, 0.6339], ["Al", "1c", 0.5, 0.5, 0.5], ["Al", "1d", 0, 0, 0.5], ["Al", "2g", 0, 0.5, 0.8557]], "relaxed_in": "r²SCAN", "starting_structure": "a calculated one from the Alexandria database"}, "values": {"sites": {"Y": {"Vzz_1e21_V_per_m2": -3.79, "asymmetry": 0.81}, "Ti": {"Vzz_1e21_V_per_m2": -2.14, "asymmetry": 0.0, "isotope": "49Ti", "quadrupole_coupling_size_MHz": 12.8, "highest_NQR_line_MHz": 2.74}, "Au1": {"Vzz_1e21_V_per_m2": 13.3, "asymmetry": 0.0, "Vzz_axis": "along c", "isotope": "197Au", "quadrupole_coupling_size_MHz": 175, "highest_NQR_line_MHz": 87.7}, "Au2": {"Vzz_1e21_V_per_m2": -1.67, "asymmetry": 0.95, "Vzz_axis": "at right angles to c", "isotope": "197Au", "quadrupole_coupling_size_MHz": 22.0, "highest_NQR_line_MHz": 12.6}, "Al1": {"Vzz_1e21_V_per_m2": -0.48, "asymmetry": 0.0, "isotope": "27Al", "quadrupole_coupling_size_MHz": 1.71, "highest_NQR_line_MHz": 0.512}, "Al2": {"Vzz_1e21_V_per_m2": -0.5, "asymmetry": 0.0, "isotope": "27Al", "quadrupole_coupling_size_MHz": 1.79, "highest_NQR_line_MHz": 0.537}, "Al3": {"Vzz_1e21_V_per_m2": 2.06, "asymmetry": 0.59, "isotope": "27Al", "quadrupole_coupling_size_MHz": 7.29, "highest_NQR_line_MHz": 2.06}}}, "ground_state": {"method": "r²SCAN", "program": "dft", "energy_above_hull_meV_per_atom": 77, "magnetic_order": "antiferromagnetic"}, "notes_on_the_results": {"notes": ["At Au2, a coarser mesh of k-points changes the gradient by 9%.", "By Löwdin's projections in the DFT code, Au1's d orbitals hold 9.51 electrons, and dxy + dx²−y² − (dxz + dyz)/2 − dz² is −0.01, with z along the axis of Vzz; Au2's d orbitals hold 9.54 electrons, and dxy + dx²−y² − (dxz + dyz)/2 − dz² is 0.00, with z along the axis of Vzz. These counts move charge from anions to cations, so they compare only between sites with like neighbours, and to about 0.03 electron. A positive imbalance makes Vzz more positive, but uneven p orbitals, which aren't counted, often outweigh it.", "The gradient at Au1 and Au2 is less sure than the known error says. Those of linear gold(I) were 11 to 38% too small, and those of square-planar gold(III) up to 1.9 mm/s off, most of all where the measured one is near zero.", "Where the asymmetry is near 1, Vzz's sign and axis say little.", "The remaining notes are on the crystal's structure and ground state.", "DFT often gives a metal weak moments that the real one lacks, so this one's may not be real."]}, "run_times": {"this_property": ["r²SCAN single point with electric field gradients (20 atoms, 486 k-points, spin-polarised): 3.8 min on 16 vCPUs (Intel Xeon).", "r²SCAN single point with electric field gradients on a coarser k-mesh as a check (20 atoms, 216 k-points, spin-polarised): 5.8 min on 4 vCPUs (Intel Xeon).", "r²SCAN single point, 2 runs (20 atoms, 288 k-points, spin-polarised): 1.7 to 4.1 min each on 16 vCPUs.", "Together these used 2.9 vCPU-hours."]}}